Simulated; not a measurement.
{"formula": "RhIr4Al5", "space_group": "P4/mmm", "property": "Bader charges", "method": {"name": "r²SCAN, with Bader's analysis of the density", "program": "our DFT code", "known_error": "In our tests on over 100 crystals, our DFT code's and VASP's mean charges of an element differed by 0.01 e in the median, and by about 0.3 e at most, in perchlorates, where our DFT code's match a calculation with all the electrons."}, "notes": ["Sites are numbered by element in the order of the structure's list, and are given only where an element's atoms differ by 0.05 e or more.", "A Bader charge is not an oxidation state: in a salt it's usually smaller, and in an alloy it also counts how the atoms share the space.", "Our own script averages the atoms' charges, and gives any maximum of the density on a bond between two like atoms of a non-metal or metalloid to those atoms.", "Electrons between the atoms, as in an electride, count as an atom's unless the density has a maximum there.", "The values leave out spin–orbit coupling."], "structure": {"cell": {"a": 2.988, "c": 14.959}, "sites": [["Rh", "1a", 0, 0, 0], ["Ir", "2g", 0, 0, 0.1993], ["Ir", "2g", 0, 0, 0.3998], ["Al", "1d", 0.5, 0.5, 0.5], ["Al", "2h", 0.5, 0.5, 0.098], ["Al", "2h", 0.5, 0.5, 0.2991]], "relaxed_in": "r²SCAN", "starting_structure": "a calculated one from the Open Quantum Materials Database"}, "values": {"mean_charges_e": {"Rh": -2.02, "Ir": -2.32, "Al": 2.26}, "charges_of_unlike_sites_e": {"Ir1": -2.35, "Ir2": -2.29, "Al1": 2.29, "Al2": 2.2, "Al3": 2.29}, "mean_basin_volumes_Å3": {"Rh": 20.9, "Ir": 22.8, "Al": 4.3}}, "ground_state": {"method": "r²SCAN", "program": "our DFT code", "energy_above_hull_meV_per_atom": 0, "magnetic_order": "none"}, "run_times": {"this_property": ["Our DFT code, r²SCAN single point with Bader charges (10 atoms, 676 k-points): 22 s on 4 vCPUs (AMD EPYC)."]}}